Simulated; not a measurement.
{"formula": "Tl2BiPuS4", "space_group": "P2/m", "property": "effective masses", "method": {"name": "r²SCAN+rVV10 without spin–orbit coupling or phonons, as the bare bands' conductivity masses, averaged over each edge's carriers at 300 K", "program": "The DFT code and BoltzTraP2 26.3.1"}, "notes": ["A carrier's mass is the harmonic mean over directions.", "The distance to the next band is the least at one k-point, among the states within 0.1 eV of the edge.", "The moments are held in their order, which a real crystal may have lost at 300 K. Another order, even of nearly the same energy, can halve or double a heavy mass.", "Values are capped at 50 mₑ. A heavier mass is only rough, and the interpolation's noise can make it far too light.", "In reality an actinide's 5f bands are much changed by spin–orbit coupling and by correlation, which are left out, so the figures for any edge that is made of them are only a rough guide.", "The remaining notes are on the crystal's structure and ground state.", "A partly filled 5f shell has several states in r²SCAN, and a calculation can end in one that is up to 0.1 eV per atom above the lowest, with another gap and another ranking of the magnetic orders.", "r²SCAN puts the filled 5f levels of plutonium too high and the empty ones too low, so the real gap may be much wider than r²SCAN's.", "The ground state's two gaps alone don't show whether spin–orbit coupling has inverted the bands.", "With spin–orbit coupling a gap in r²SCAN+rVV10 is usually too narrow, unless the bands are inverted, so it needn't be nearer the real one than the gap without.", "r²SCAN+rVV10 can choose the wrong magnetic order, or give one to a crystal that really has none."], "caution": "Some of these results are doubtful; see the notes after them.", "values": {"electron_mass_mₑ": 0.35, "electron_masses_by_direction_mₑ": {"at 5° from [101]": 0.24, "along b": 0.27, "at 10° from [10−1]": 1.5}, "electron_density_of_states_mass_mₑ": 0.45, "effective_density_of_conduction_states_at_300_K_per_cm3": 7.5e+18, "distance_to_the_next_conduction_band_of_its_spin_eV": 0.27, "hole_mass_mₑ": "over 50", "hole_masses_by_direction_mₑ": {"at 15° from a": 44, "along b": 50, "at 15° from the normal to the ab plane": "over 50"}, "hole_density_of_states_mass_mₑ": 24, "effective_density_of_valence_states_at_300_K_per_cm3": 3e+21, "distance_to_the_next_valence_band_of_its_spin_eV": 0.0}, "structure": {"cell": {"a": 7.095, "b": 4.12, "c": 7.73, "beta": 107.94}, "sites": [["Tl", "1a", 0, 0, 0], ["Tl", "1e", 0.5, 0.5, 0], ["Bi", "1f", 0, 0.5, 0.5], ["Pu", "1g", 0.5, 0, 0.5], ["S", "2m", 0.2399, 0, 0.7086], ["S", "2n", 0.2691, 0.5, 0.2948]], "relaxed_in": "r²SCAN+rVV10", "starting_structure": "a calculated one from the Alexandria database"}, "ground_state": {"method": "r²SCAN+rVV10", "program": "dft", "energy_above_hull_meV_per_atom": 0, "magnetic_order": "antiferromagnetic"}, "notes_on_the_results": {"notes": ["Spin–orbit coupling, which is left out, takes much of r²SCAN+rVV10's gap, so the real masses may be far from these, and even several times lighter.", "Holes: 44.0 mₑ at 15° from a, 49.6 along b and 230 at 15° from the normal to the ab plane, with a harmonic mean of 63. Their density-of-states mass, with all bands and valleys, is 24.2 mₑ. At the edge's own wavevector, the next band of its spin lies 0.14 eV lower. Among the states within 0.1 eV of the edge, that vertical distance falls to zero.", "HSE06 puts a band edge in another valley, so the masses may differ from these.", "The gap of these bands, 0.68 eV, is well under HSE06's, 1.60, so a light band's mass is probably too light.", "The magnetic cell is twice as large as the crystal's primitive cell. That folds the bands, so the next band can be the same one, brought from another wavevector.", "The remaining notes are on the crystal's structure and ground state.", "The ground state's moments on plutonium are the spins alone, without the orbital moments that spin–orbit coupling brings. The real moments on plutonium, and their order, may be quite different, or they may vanish."], "on_the_method": {"known_error": "We have no test on magnets or on bands as narrow as its holes', whose masses depend strongly on the functional, and whose real carriers often hop as small polarons."}}, "run_times": {"this_property": ["r²SCAN+rVV10 single point with band energies, 7 runs (16 atoms, 105 k-points, spin-polarised): from 43 s (bands at 1 k-point) to 3.4 min (bands at 320 k-points) on 16 vCPUs (Intel Xeon), summing to 15 min.", "BoltzTraP2, band interpolation and Boltzmann transport (16 atoms, 14 bands, 758 irreducible k-points): 27 s on 4 vCPUs (AMD EPYC).", "Together these used 3.9 vCPU-hours."]}}